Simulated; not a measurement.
{"formula": "Ba4Hf3S10", "space_group": "I4/mmm", "property": "Raman spectrum", "method": {"name": "harmonic modes at Γ, from force constants by displacements in r²SCAN+rVV10, and Born charges and Raman tensors by perturbation theory in r²SCAN, with Placzek's formula for a powder's areas at 532 nm and 300 K, off resonance", "program": "The DFT code, with our own scripts for the modes, their symmetries and their areas", "known_error": "In our tests on 40 insulators, half of 110 measured Raman lines were met within 1.4%, and nine in ten within 7%; the line of largest area was the one that is measured strongest in 8 of 10 crystals (whose spectra we took from memory), and no efficiency was set against a measured one."}, "notes": ["Strongest means of largest area. Widths aren't calculated, and a narrow line may stand taller.", "Only a few kinds of bond are examined in naming a mode's motion, so it may also stretch others.", "Wavevectors q are in the reciprocal axes of the conventional cell.", "The values leave out spin–orbit coupling."], "caution": "Some of these results are doubtful; see the notes after them.", "structure": {"cell": {"a": 4.962, "c": 35.46}, "sites": [["Ba", "4e", 0, 0, 0.2999], ["Ba", "4e", 0, 0, 0.4322], ["Hf", "2a", 0, 0, 0], ["Hf", "4e", 0, 0, 0.1425], ["S", "4c", 0, 0.5, 0], ["S", "4e", 0, 0, 0.0703], ["S", "4e", 0, 0, 0.2125], ["S", "8g", 0, 0.5, 0.1389]], "relaxed_in": "r²SCAN+rVV10", "starting_structure": "a calculated one from the Materials Project"}, "values": {"lines_allowed_by_symmetry": 14, "strongest_line_cm-1": 344, "strongest_line_percent_of_area": 49, "strongest_line_efficiency_1e-9_per_cm_per_sr": 590, "total_efficiency_1e-9_per_cm_per_sr": 1200, "lines": [{"frequency_cm-1": 31, "symmetry": "Eg", "area_percent_of_strongest": null, "kinetic_energy_and_motion": "Hf 43%, Ba 43%"}, {"frequency_cm-1": 46, "symmetry": "Eg", "area_percent_of_strongest": null, "kinetic_energy_and_motion": "Ba 97%"}, {"frequency_cm-1": 67, "symmetry": "Eg", "area_percent_of_strongest": 2, "kinetic_energy_and_motion": "Ba 51%, Hf 40%"}, {"frequency_cm-1": 76, "symmetry": "A1g", "area_percent_of_strongest": 27, "kinetic_energy_and_motion": "Ba 90%"}, {"frequency_cm-1": 89, "symmetry": "A1g", "area_percent_of_strongest": 21, "kinetic_energy_and_motion": "Hf 79%"}, {"frequency_cm-1": 103, "symmetry": "A1g", "area_percent_of_strongest": 12, "kinetic_energy_and_motion": "Ba 96%"}, {"frequency_cm-1": 107, "symmetry": "Eg", "area_percent_of_strongest": 26, "kinetic_energy_and_motion": "S 89%"}, {"frequency_cm-1": 120, "symmetry": "Eg", "area_percent_of_strongest": 5, "kinetic_energy_and_motion": "S 91%"}, {"frequency_cm-1": 139, "symmetry": "B1g", "area_percent_of_strongest": "<1", "kinetic_energy_and_motion": "S 100%"}, {"frequency_cm-1": 143, "symmetry": "Eg", "area_percent_of_strongest": "<1", "kinetic_energy_and_motion": "S 100%"}, {"frequency_cm-1": 207, "symmetry": "A1g", "area_percent_of_strongest": 4, "kinetic_energy_and_motion": "S 83%"}, {"frequency_cm-1": 344, "symmetry": "A1g", "area_percent_of_strongest": 100, "kinetic_energy_and_motion": "S 93%; stretches Hf–S"}, {"frequency_cm-1": 350, "symmetry": "Eg", "area_percent_of_strongest": "<1", "kinetic_energy_and_motion": "S 96%; stretches Hf–S"}, {"frequency_cm-1": 411, "symmetry": "A1g", "area_percent_of_strongest": 7, "kinetic_energy_and_motion": "S 98%; stretches Hf–S"}], "optical_modes_by_where_symmetry_allows_them": {"Raman": "6A1g + B1g + 7Eg", "infrared": "7A2u + 9Eu", "neither Raman nor infrared": "2B2u"}, "mean_electronic_permittivity": 6.98}, "ground_state": {"method": "r²SCAN+rVV10", "program": "dft", "energy_above_hull_meV_per_atom": 10, "magnetic_order": "none"}, "notes_on_the_results": {"notes": ["Its lines under 50 cm⁻¹ aren't counted among the strongest, in the shares or in the efficiencies. They lie close to the laser's own line, and their areas go nearly as the inverse square of an unsure frequency. As calculated, and in percent of the strongest line above 50 cm⁻¹, those areas are 37 at 31 and 2 at 46 cm⁻¹.", "In the vibration at 344 cm⁻¹, with the largest move of an atom taken as 0.1 Å, the first-order changes of length include −0.01 to +0.11 Å for Hf–S (2.48 to 2.56 Å long, and changing most at 2.48) and −0.10 to +0.01 Å for Ba–S (3.10 to 3.54 Å long, and changing most at 3.10).", "For the three strongest lines above 50 cm⁻¹, the sites with at least 15% of the kinetic energy are: S3 (93%) in the A1g line at 344 cm⁻¹; Ba2 (75%) in the A1g line at 76 cm⁻¹; S3 (56%), S4 (17%) and S2 (16%) in the Eg line at 107 cm⁻¹. An element's sites are numbered in the structure's order.", "With a least direct gap of only 1.30 eV in r²SCAN+rVV10, the Raman strengths are rough, and in our test a gap of 1.2 eV gave ZnO the wrong strongest line. They grow fast as a gap narrows, so any error in the gap shows in them, and a laser of 2.33 eV that is near the real gap, or above it, gives other strengths, by resonance.", "Its harmonic spectrum, by frozen waves, has a mode of 82i cm⁻¹ at q = (1/2, 1/2, 0), so the crystal may distort at 0 K, and all of this is for the undistorted structure.", "The remaining notes are on the crystal's structure and ground state.", "At its size, the gap in r²SCAN+rVV10 is typically 20 to 40% too narrow, by our tests, and can be under half the real one."]}, "run_times": {"this_property": ["r²SCAN+rVV10 finite-difference Γ-point phonons with their ground state (17 atoms, 49 k-points): 99 s on 16 vCPUs (AMD EPYC).", "r²SCAN DFPT permittivity and Born charges with their ground state (17 atoms, 49 k-points, 200-point k-mesh for the density and further k-points of its own for the field's response): 68 s on 16 vCPUs (AMD EPYC).", "r²SCAN DFPT Raman tensors and χ⁽²⁾ with their ground state (17 atoms, 25 k-points, 200-point k-mesh for the density and further k-points of its own for the field's response): 6.1 min on 16 vCPUs (AMD EPYC).", "Together these used 2.4 vCPU-hours."]}}